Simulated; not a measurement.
{"series": "Short-range repulsion between Sn and another atom", "what_changes": "the other atom's element", "about": "These values are gathered from the members' own records, and the series may have further members that aren't given here. A pair of members is compared in the methods that have both. The methods disagree on it if two put it in opposite orders, each by more than any stated margin, and it's otherwise too close to tell if one is within that margin. Signs are counted likewise. A percentage is null where the mean size is within the margin. Agreement between methods doesn't show that they're right.", "quantities": [{"quantity": "the closest approach at 10 eV, in Å", "methods_and_checks": [{"for": ["H", "He", "Be", "B", "C", "N", "O", "F", "Ne", "Na", "Mg", "Al", "Si", "P", "S", "Cl", "Ar", "K", "Ca", "Sc", "Ti", "Cr", "Mn", "Fe", "Co", "Ni", "Cu", "Zn", "Ga", "Ge", "As", "Se", "Br", "Kr", "Rb", "Sr", "Y", "Zr", "Nb", "Mo", "Ru", "Pd", "Ag", "Cd", "In", "Sn", "Sb", "Te", "I", "Xe", "Cs", "Ba", "La", "Lu", "Hf", "Ta", "W", "Re", "Os", "Ir", "Pt", "Au", "Hg", "Tl", "Pb", "Bi"], "about": "All-electron calculations in PySCF, spin-unrestricted, with scalar relativity (spin-free X2C), Gaussian nuclei, density fitting and no spin–orbit coupling. The basis is Dyall's uncontracted all-electron triple-zeta one, to which we added even-tempered diffuse functions, and d and f functions in its gaps. It has no counterpoise correction. Of the functionals, r²SCAN is the main one, and only ωB97M-V has a term for dispersion. At each distance r²SCAN searched the spins and the numbers of filled σ, π, δ and φ orbitals, in the like double-zeta basis, with real orbitals and the symmetry C2v. It moved one electron at a time, tried the neighbouring distances' configurations and orbitals, and tried opposite spins on the two atoms. The other methods ranked up to twelve of its configurations within 2 eV of its lowest, in that basis. Its own lowest few and each of theirs were then run in the triple-zeta basis, where each method gives its lowest. They all start from r²SCAN's orbitals, so they can miss a state that it puts higher or lacks, as where Hartree–Fock would part the two spins further, or slide into another of the same symmetry. No solution's stability was tested, so one may be a saddle point, and too high. For each free atom, up to eight within 2 eV were run in every method. A d-block atom was also run from every high-spin filling of its s and d orbitals, and of their hybrids. Under about 100 eV, Hartree–Fock then made a like search of its own for the pair, and gives the lower of its two results. MP2 and CCSD(T) weren't run on that search's states. The turning point of a head-on collision with that energy in the centre-of-mass frame, by interpolating each method's energies. MP2 and CCSD(T) freeze the inner shells of heavy pairs. Hartree–Fock has no correlation, so it's also tallied apart. Pairs of noble gases missed our check against 26 curves of 14 pairs, which were fitted to the scattering of fast beams between 1954 and 1974, and mostly come from one review (Leonas, Sov. Phys. Usp. 15, 266 (1973)). At the middles of those curves, from 0.4 to 78 eV, r²SCAN's closest approach is off by a mean 5.4% (the mark was 5%, the signed mean is +3.7% and the worst 13%), CCSD(T)'s by 5.4% and the ZBL formula's by 9.7%. In its changes between pairs, of a mean 0.61 Å, r²SCAN is off by 21% (the mark was a third), with the right sign in 219 of the 222 over 0.1 Å. Other pairs are unchecked."}, {"for": ["Tc"], "about": "All-electron calculations in PySCF, spin-unrestricted, with scalar relativity (spin-free X2C), Gaussian nuclei, density fitting and no spin–orbit coupling. The basis is Dyall's uncontracted all-electron triple-zeta one, to which we added even-tempered diffuse functions, and d and f functions in its gaps. It has no counterpoise correction. Of the functionals, r²SCAN is the main one, and only ωB97M-V has a term for dispersion. At each distance r²SCAN searched the spins and the numbers of filled σ, π, δ and φ orbitals, in the like double-zeta basis, with real orbitals and the symmetry C2v. It moved one electron at a time, tried the neighbouring distances' configurations and orbitals, and tried opposite spins on the two atoms. The other methods ranked up to twelve of its configurations within 2 eV of its lowest, in that basis. Its own lowest few and each of theirs were then run in the triple-zeta basis, where each method gives its lowest. They all start from r²SCAN's orbitals, so they can miss a state that it puts higher or lacks, as where Hartree–Fock would part the two spins further, or slide into another of the same symmetry. No solution's stability was tested, so one may be a saddle point, and too high. For each free atom, up to eight within 2 eV were run in every method. A d-block atom was also run from every high-spin filling of its s and d orbitals, and of their hybrids. Under about 100 eV, Hartree–Fock then made a like search of its own for the pair, and gives the lower of its two results. MP2 and CCSD(T) weren't run on that search's states. Since r²SCAN doesn't keep Tc's d⁵s², every method, with MP2 and CCSD(T), was also run under about 15 eV from the free atoms' Hartree–Fock orbitals, with Tc in that state and any spins opposed, and gives its lowest result. The turning point of a head-on collision with that energy in the centre-of-mass frame, by interpolating each method's energies. MP2 and CCSD(T) freeze the inner shells of heavy pairs. Hartree–Fock has no correlation, so it's also tallied apart. Pairs of noble gases missed our check against 26 curves of 14 pairs, which were fitted to the scattering of fast beams between 1954 and 1974, and mostly come from one review (Leonas, Sov. Phys. Usp. 15, 266 (1973)). At the middles of those curves, from 0.4 to 78 eV, r²SCAN's closest approach is off by a mean 5.4% (the mark was 5%, the signed mean is +3.7% and the worst 13%), CCSD(T)'s by 5.4% and the ZBL formula's by 9.7%. In its changes between pairs, of a mean 0.61 Å, r²SCAN is off by 21% (the mark was a third), with the right sign in 219 of the 222 over 0.1 Å. Other pairs are unchecked."}], "members": [{"member": "H", "r²SCAN": 0.982, "LDA": 0.972, "PBE0": 0.984, "ωB97M-V": 0.981, "Hartree–Fock": 1.005, "MP2": 0.982, "CCSD(T)": 0.98}, {"member": "He", "r²SCAN": 1.188, "LDA": 1.173, "PBE0": 1.189, "ωB97M-V": 1.192, "Hartree–Fock": 1.2, "MP2": 1.19, "CCSD(T)": 1.19}, {"member": "Be", "r²SCAN": 1.379, "LDA": 1.361, "PBE0": 1.387, "ωB97M-V": 1.396, "Hartree–Fock": 1.425, "MP2": 1.388, "CCSD(T)": 1.397}, {"member": "B", "r²SCAN": 1.342, "LDA": 1.316, "PBE0": 1.345, "ωB97M-V": 1.35, "Hartree–Fock": 1.398, "MP2": 1.341, "CCSD(T)": 1.348}, {"member": "C", "r²SCAN": 1.307, "LDA": 1.277, "PBE0": 1.309, "ωB97M-V": 1.312, "Hartree–Fock": 1.377, "MP2": 1.298, "CCSD(T)": 1.307}, {"member": "N", "r²SCAN": 1.313, "LDA": 1.286, "PBE0": 1.314, "ωB97M-V": 1.316, "Hartree–Fock": 1.377, "MP2": 1.313, "CCSD(T)": 1.317}, {"member": "O", "r²SCAN": 1.289, "LDA": 1.266, "PBE0": 1.289, "ωB97M-V": 1.289, "Hartree–Fock": 1.332, "MP2": 1.282, "CCSD(T)": 1.29}, {"member": "F", "r²SCAN": 1.319, "LDA": 1.3, "PBE0": 1.319, "ωB97M-V": 1.32, "Hartree–Fock": 1.343, "MP2": 1.317, "CCSD(T)": 1.32}, {"member": "Ne", "r²SCAN": 1.474, "LDA": 1.46, "PBE0": 1.478, "ωB97M-V": 1.48, "Hartree–Fock": 1.486, "MP2": 1.48, "CCSD(T)": 1.479}, {"member": "Na", "r²SCAN": 1.559, "LDA": 1.542, "PBE0": 1.565, "ωB97M-V": 1.569, "Hartree–Fock": 1.591, "MP2": 1.56, "CCSD(T)": 1.563}, {"member": "Mg", "r²SCAN": 1.614, "LDA": 1.595, "PBE0": 1.621, "ωB97M-V": 1.628, "Hartree–Fock": 1.655, "MP2": 1.621, "CCSD(T)": 1.624}, {"member": "Al", "r²SCAN": 1.585, "LDA": 1.56, "PBE0": 1.59, "ωB97M-V": 1.592, "Hartree–Fock": 1.641, "MP2": 1.589, "CCSD(T)": 1.592}, {"member": "Si", "r²SCAN": 1.55, "LDA": 1.521, "PBE0": 1.554, "ωB97M-V": 1.554, "Hartree–Fock": 1.616, "MP2": 1.54, "CCSD(T)": 1.552}, {"member": "P", "r²SCAN": 1.55, "LDA": 1.523, "PBE0": 1.551, "ωB97M-V": 1.551, "Hartree–Fock": 1.608, "MP2": 1.547, "CCSD(T)": 1.555}, {"member": "S", "r²SCAN": 1.531, "LDA": 1.507, "PBE0": 1.53, "ωB97M-V": 1.53, "Hartree–Fock": 1.573, "MP2": 1.525, "CCSD(T)": 1.533}, {"member": "Cl", "r²SCAN": 1.579, "LDA": 1.557, "PBE0": 1.579, "ωB97M-V": 1.581, "Hartree–Fock": 1.614, "MP2": 1.578, "CCSD(T)": 1.584}, {"member": "Ar", "r²SCAN": 1.724, "LDA": 1.7, "PBE0": 1.726, "ωB97M-V": 1.731, "Hartree–Fock": 1.757, "MP2": 1.728, "CCSD(T)": 1.733}, {"member": "K", "r²SCAN": 1.756, "LDA": 1.726, "PBE0": 1.761, "ωB97M-V": 1.762, "Hartree–Fock": 1.826, "MP2": 1.769, "CCSD(T)": 1.773}, {"member": "Ca", "r²SCAN": 1.73, "LDA": 1.701, "PBE0": 1.744, "ωB97M-V": 1.752, "Hartree–Fock": 1.831, "MP2": 1.756, "CCSD(T)": 1.768}, {"member": "Sc", "r²SCAN": 1.679, "LDA": 1.644, "PBE0": 1.688, "ωB97M-V": 1.697, "Hartree–Fock": 1.777, "MP2": 1.678, "CCSD(T)": 1.697}, {"member": "Ti", "r²SCAN": 1.663, "LDA": 1.622, "PBE0": 1.67, "ωB97M-V": 1.682, "Hartree–Fock": 1.766, "MP2": 1.663, "CCSD(T)": 1.678}, {"member": "Cr", "r²SCAN": 1.644, "LDA": 1.611, "PBE0": 1.654, "ωB97M-V": 1.656, "Hartree–Fock": 1.715, "MP2": 1.66, "CCSD(T)": 1.65}, {"member": "Mn", "r²SCAN": 1.638, "LDA": 1.598, "PBE0": 1.653, "ωB97M-V": 1.662, "Hartree–Fock": 1.736, "MP2": 1.683, "CCSD(T)": 1.667}, {"member": "Fe", "r²SCAN": 1.605, "LDA": 1.563, "PBE0": 1.623, "ωB97M-V": 1.629, "Hartree–Fock": 1.7, "MP2": 1.622, "CCSD(T)": 1.628}, {"member": "Co", "r²SCAN": 1.581, "LDA": 1.536, "PBE0": 1.596, "ωB97M-V": 1.603, "Hartree–Fock": 1.685, "MP2": 1.525, "CCSD(T)": 1.597}, {"member": "Ni", "r²SCAN": 1.555, "LDA": 1.52, "PBE0": 1.568, "ωB97M-V": 1.574, "Hartree–Fock": 1.657, "MP2": 1.522, "CCSD(T)": 1.56}, {"member": "Cu", "r²SCAN": 1.57, "LDA": 1.551, "PBE0": 1.582, "ωB97M-V": 1.585, "Hartree–Fock": 1.614, "MP2": 1.571, "CCSD(T)": 1.577}, {"member": "Zn", "r²SCAN": 1.622, "LDA": 1.605, "PBE0": 1.633, "ωB97M-V": 1.639, "Hartree–Fock": 1.669, "MP2": 1.624, "CCSD(T)": 1.632}, {"member": "Ga", "r²SCAN": 1.619, "LDA": 1.595, "PBE0": 1.627, "ωB97M-V": 1.632, "Hartree–Fock": 1.679, "MP2": 1.618, "CCSD(T)": 1.626}, {"member": "Ge", "r²SCAN": 1.606, "LDA": 1.578, "PBE0": 1.612, "ωB97M-V": 1.616, "Hartree–Fock": 1.675, "MP2": 1.597, "CCSD(T)": 1.609}, {"member": "As", "r²SCAN": 1.62, "LDA": 1.592, "PBE0": 1.623, "ωB97M-V": 1.625, "Hartree–Fock": 1.679, "MP2": 1.617, "CCSD(T)": 1.625}, {"member": "Se", "r²SCAN": 1.615, "LDA": 1.59, "PBE0": 1.616, "ωB97M-V": 1.617, "Hartree–Fock": 1.657, "MP2": 1.609, "CCSD(T)": 1.617}, {"member": "Br", "r²SCAN": 1.677, "LDA": 1.654, "PBE0": 1.678, "ωB97M-V": 1.68, "Hartree–Fock": 1.714, "MP2": 1.679, "CCSD(T)": 1.685}, {"member": "Kr", "r²SCAN": 1.824, "LDA": 1.799, "PBE0": 1.826, "ωB97M-V": 1.83, "Hartree–Fock": 1.86, "MP2": 1.829, "CCSD(T)": 1.835}, {"member": "Rb", "r²SCAN": 1.855, "LDA": 1.825, "PBE0": 1.857, "ωB97M-V": 1.858, "Hartree–Fock": 1.921, "MP2": 1.864, "CCSD(T)": 1.87}, {"member": "Sr", "r²SCAN": 1.839, "LDA": 1.813, "PBE0": 1.847, "ωB97M-V": 1.856, "Hartree–Fock": 1.926, "MP2": 1.855, "CCSD(T)": 1.868}, {"member": "Y", "r²SCAN": 1.789, "LDA": 1.756, "PBE0": 1.791, "ωB97M-V": 1.799, "Hartree–Fock": 1.858, "MP2": 1.789, "CCSD(T)": 1.802}, {"member": "Zr", "r²SCAN": 1.769, "LDA": 1.732, "PBE0": 1.769, "ωB97M-V": 1.779, "Hartree–Fock": 1.845, "MP2": 1.765, "CCSD(T)": 1.78}, {"member": "Nb", "r²SCAN": 1.753, "LDA": 1.716, "PBE0": 1.755, "ωB97M-V": 1.758, "Hartree–Fock": 1.831, "MP2": 1.75, "CCSD(T)": 1.754}, {"member": "Mo", "r²SCAN": 1.747, "LDA": 1.712, "PBE0": 1.75, "ωB97M-V": 1.754, "Hartree–Fock": 1.829, "MP2": 1.752, "CCSD(T)": 1.75}, {"member": "Tc", "r²SCAN": 1.721, "LDA": 1.684, "PBE0": 1.722, "ωB97M-V": 1.728, "Hartree–Fock": 1.816, "MP2": 1.725, "CCSD(T)": 1.733}, {"member": "Ru", "r²SCAN": 1.693, "LDA": 1.655, "PBE0": 1.697, "ωB97M-V": 1.696, "Hartree–Fock": 1.781, "MP2": 1.663, "CCSD(T)": 1.691}, {"member": "Pd", "r²SCAN": 1.675, "LDA": 1.652, "PBE0": 1.685, "ωB97M-V": 1.695, "Hartree–Fock": 1.731, "MP2": 1.665, "CCSD(T)": 1.677}, {"member": "Ag", "r²SCAN": 1.718, "LDA": 1.694, "PBE0": 1.726, "ωB97M-V": 1.729, "Hartree–Fock": 1.76, "MP2": 1.712, "CCSD(T)": 1.722}, {"member": "Cd", "r²SCAN": 1.763, "LDA": 1.743, "PBE0": 1.771, "ωB97M-V": 1.776, "Hartree–Fock": 1.808, "MP2": 1.761, "CCSD(T)": 1.771}, {"member": "In", "r²SCAN": 1.757, "LDA": 1.731, "PBE0": 1.763, "ωB97M-V": 1.768, "Hartree–Fock": 1.815, "MP2": 1.75, "CCSD(T)": 1.762}, {"member": "Sn", "r²SCAN": 1.745, "LDA": 1.713, "PBE0": 1.748, "ωB97M-V": 1.753, "Hartree–Fock": 1.811, "MP2": 1.731, "CCSD(T)": 1.745}, {"member": "Sb", "r²SCAN": 1.758, "LDA": 1.726, "PBE0": 1.759, "ωB97M-V": 1.761, "Hartree–Fock": 1.817, "MP2": 1.752, "CCSD(T)": 1.761}, {"member": "Te", "r²SCAN": 1.755, "LDA": 1.725, "PBE0": 1.754, "ωB97M-V": 1.755, "Hartree–Fock": 1.8, "MP2": 1.744, "CCSD(T)": 1.755}, {"member": "I", "r²SCAN": 1.818, "LDA": 1.791, "PBE0": 1.818, "ωB97M-V": 1.821, "Hartree–Fock": 1.859, "MP2": 1.811, "CCSD(T)": 1.822}, {"member": "Xe", "r²SCAN": 1.948, "LDA": 1.92, "PBE0": 1.949, "ωB97M-V": 1.954, "Hartree–Fock": 1.992, "MP2": 1.947, "CCSD(T)": 1.957}, {"member": "Cs", "r²SCAN": 1.95, "LDA": 1.92, "PBE0": 1.952, "ωB97M-V": 1.955, "Hartree–Fock": 2.022, "MP2": 1.96, "CCSD(T)": 1.968}, {"member": "Ba", "r²SCAN": 1.905, "LDA": 1.881, "PBE0": 1.911, "ωB97M-V": 1.921, "Hartree–Fock": 1.99, "MP2": 1.92, "CCSD(T)": 1.932}, {"member": "La", "r²SCAN": 1.872, "LDA": 1.835, "PBE0": 1.872, "ωB97M-V": 1.876, "Hartree–Fock": 1.948, "MP2": 1.875, "CCSD(T)": 1.888}, {"member": "Lu", "r²SCAN": 1.784, "LDA": 1.756, "PBE0": 1.793, "ωB97M-V": 1.8, "Hartree–Fock": 1.856, "MP2": 1.778, "CCSD(T)": 1.795}, {"member": "Hf", "r²SCAN": 1.771, "LDA": 1.733, "PBE0": 1.774, "ωB97M-V": 1.778, "Hartree–Fock": 1.852, "MP2": 1.752, "CCSD(T)": 1.771}, {"member": "Ta", "r²SCAN": 1.762, "LDA": 1.732, "PBE0": 1.77, "ωB97M-V": 1.78, "Hartree–Fock": 1.838, "MP2": 1.756, "CCSD(T)": 1.772}, {"member": "W", "r²SCAN": 1.761, "LDA": 1.727, "PBE0": 1.766, "ωB97M-V": 1.769, "Hartree–Fock": 1.84, "MP2": 1.757, "CCSD(T)": 1.763}, {"member": "Re", "r²SCAN": 1.756, "LDA": 1.724, "PBE0": 1.763, "ωB97M-V": 1.773, "Hartree–Fock": 1.845, "MP2": 1.777, "CCSD(T)": 1.776}, {"member": "Os", "r²SCAN": 1.731, "LDA": 1.697, "PBE0": 1.736, "ωB97M-V": 1.743, "Hartree–Fock": 1.813, "MP2": 1.73, "CCSD(T)": 1.742}, {"member": "Ir", "r²SCAN": 1.705, "LDA": 1.672, "PBE0": 1.71, "ωB97M-V": 1.716, "Hartree–Fock": 1.784, "MP2": 1.693, "CCSD(T)": 1.711}, {"member": "Pt", "r²SCAN": 1.69, "LDA": 1.665, "PBE0": 1.696, "ωB97M-V": 1.702, "Hartree–Fock": 1.757, "MP2": 1.678, "CCSD(T)": 1.693}, {"member": "Au", "r²SCAN": 1.735, "LDA": 1.714, "PBE0": 1.743, "ωB97M-V": 1.749, "Hartree–Fock": 1.789, "MP2": 1.73, "CCSD(T)": 1.742}, {"member": "Hg", "r²SCAN": 1.806, "LDA": 1.785, "PBE0": 1.813, "ωB97M-V": 1.817, "Hartree–Fock": 1.847, "MP2": 1.803, "CCSD(T)": 1.815}, {"member": "Tl", "r²SCAN": 1.805, "LDA": 1.777, "PBE0": 1.81, "ωB97M-V": 1.814, "Hartree–Fock": 1.858, "MP2": 1.797, "CCSD(T)": 1.809}, {"member": "Pb", "r²SCAN": 1.797, "LDA": 1.764, "PBE0": 1.799, "ωB97M-V": 1.803, "Hartree–Fock": 1.861, "MP2": 1.782, "CCSD(T)": 1.796}, {"member": "Bi", "r²SCAN": 1.813, "LDA": 1.779, "PBE0": 1.812, "ωB97M-V": 1.814, "Hartree–Fock": 1.871, "MP2": 1.804, "CCSD(T)": 1.814}], "agreement": {"margin": 0.005, "all methods but Hartree–Fock": {"on_each_member's_sign": {"agree": 67, "disagree": 0}, "on_each_pair's_order": {"agree": 2057, "disagree": 44, "too_close_to_tell": 110}}, "all methods": {"on_each_member's_sign": {"agree": 67, "disagree": 0}, "on_each_pair's_order": {"agree": 1987, "disagree": 107, "too_close_to_tell": 117}}, "LDA against r²SCAN": {"on_each_member's_sign": {"agree": 67, "disagree": 0}, "on_each_pair's_order": {"agree": 2129, "disagree": 6, "too_close_to_tell": 76}, "mean_difference": -0.0281, "mean_absolute_difference_as_percent_of_the_mean_size": 1.7, "mean_absolute_difference_in_changes_between_members_as_percent_of_their_mean_size": 4.3}, "PBE0 against r²SCAN": {"on_each_member's_sign": {"agree": 67, "disagree": 0}, "on_each_pair's_order": {"agree": 2134, "disagree": 1, "too_close_to_tell": 76}, "mean_difference": 0.00493, "mean_absolute_difference_as_percent_of_the_mean_size": 0.3, "mean_absolute_difference_in_changes_between_members_as_percent_of_their_mean_size": 2.5}, "ωB97M-V against r²SCAN": {"on_each_member's_sign": {"agree": 67, "disagree": 0}, "on_each_pair's_order": {"agree": 2121, "disagree": 2, "too_close_to_tell": 88}, "mean_difference": 0.00937, "mean_absolute_difference_as_percent_of_the_mean_size": 0.6, "mean_absolute_difference_in_changes_between_members_as_percent_of_their_mean_size": 3.9}, "MP2 against r²SCAN": {"on_each_member's_sign": {"agree": 67, "disagree": 0}, "on_each_pair's_order": {"agree": 2081, "disagree": 25, "too_close_to_tell": 105}, "mean_difference": -0.00158, "mean_absolute_difference_as_percent_of_the_mean_size": 0.5, "mean_absolute_difference_in_changes_between_members_as_percent_of_their_mean_size": 7.1}, "CCSD(T) against r²SCAN": {"on_each_member's_sign": {"agree": 67, "disagree": 0}, "on_each_pair's_order": {"agree": 2117, "disagree": 10, "too_close_to_tell": 84}, "mean_difference": 0.00836, "mean_absolute_difference_as_percent_of_the_mean_size": 0.5, "mean_absolute_difference_in_changes_between_members_as_percent_of_their_mean_size": 4.5}, "Hartree–Fock against r²SCAN": {"on_each_member's_sign": {"agree": 67, "disagree": 0}, "on_each_pair's_order": {"agree": 2046, "disagree": 58, "too_close_to_tell": 107}, "mean_difference": 0.0623, "mean_absolute_difference_as_percent_of_the_mean_size": 3.8, "mean_absolute_difference_in_changes_between_members_as_percent_of_their_mean_size": 13.6}}}, {"quantity": "the closest approach at 100 eV, in Å", "methods_and_checks": [{"for": ["H", "He", "Be", "B", "C", "N", "O", "F", "Ne", "Na", "Mg", "Al", "Si", "P", "S", "Cl", "Ar", "K", "Ca", "Sc", "Ti", "Cr", "Mn", "Fe", "Co", "Ni", "Cu", "Zn", "Ga", "Ge", "As", "Se", "Br", "Kr", "Rb", "Sr", "Y", "Zr", "Nb", "Mo", "Ru", "Pd", "Ag", "Cd", "In", "Sn", "Sb", "Te", "I", "Xe", "Cs", "Ba", "La", "Lu", "Hf", "Ta", "W", "Re", "Os", "Ir", "Pt", "Au", "Hg", "Tl", "Pb", "Bi"], "about": "All-electron calculations in PySCF, spin-unrestricted, with scalar relativity (spin-free X2C), Gaussian nuclei, density fitting and no spin–orbit coupling. The basis is Dyall's uncontracted all-electron triple-zeta one, to which we added even-tempered diffuse functions, and d and f functions in its gaps. It has no counterpoise correction. Of the functionals, r²SCAN is the main one, and only ωB97M-V has a term for dispersion. At each distance r²SCAN searched the spins and the numbers of filled σ, π, δ and φ orbitals, in the like double-zeta basis, with real orbitals and the symmetry C2v. It moved one electron at a time, tried the neighbouring distances' configurations and orbitals, and tried opposite spins on the two atoms. The other methods ranked up to twelve of its configurations within 2 eV of its lowest, in that basis. Its own lowest few and each of theirs were then run in the triple-zeta basis, where each method gives its lowest. They all start from r²SCAN's orbitals, so they can miss a state that it puts higher or lacks, as where Hartree–Fock would part the two spins further, or slide into another of the same symmetry. No solution's stability was tested, so one may be a saddle point, and too high. For each free atom, up to eight within 2 eV were run in every method. A d-block atom was also run from every high-spin filling of its s and d orbitals, and of their hybrids. Under about 100 eV, Hartree–Fock then made a like search of its own for the pair, and gives the lower of its two results. MP2 and CCSD(T) weren't run on that search's states. The turning point of a head-on collision with that energy in the centre-of-mass frame, by interpolating each method's energies. MP2 and CCSD(T) freeze the inner shells of heavy pairs. Hartree–Fock has no correlation, so it's also tallied apart. Pairs of noble gases missed our check against 26 curves of 14 pairs, which were fitted to the scattering of fast beams between 1954 and 1974, and mostly come from one review (Leonas, Sov. Phys. Usp. 15, 266 (1973)). At the middles of those curves, from 0.4 to 78 eV, r²SCAN's closest approach is off by a mean 5.4% (the mark was 5%, the signed mean is +3.7% and the worst 13%), CCSD(T)'s by 5.4% and the ZBL formula's by 9.7%. In its changes between pairs, of a mean 0.61 Å, r²SCAN is off by 21% (the mark was a third), with the right sign in 219 of the 222 over 0.1 Å. Other pairs are unchecked."}, {"for": ["Tc"], "about": "All-electron calculations in PySCF, spin-unrestricted, with scalar relativity (spin-free X2C), Gaussian nuclei, density fitting and no spin–orbit coupling. The basis is Dyall's uncontracted all-electron triple-zeta one, to which we added even-tempered diffuse functions, and d and f functions in its gaps. It has no counterpoise correction. Of the functionals, r²SCAN is the main one, and only ωB97M-V has a term for dispersion. At each distance r²SCAN searched the spins and the numbers of filled σ, π, δ and φ orbitals, in the like double-zeta basis, with real orbitals and the symmetry C2v. It moved one electron at a time, tried the neighbouring distances' configurations and orbitals, and tried opposite spins on the two atoms. The other methods ranked up to twelve of its configurations within 2 eV of its lowest, in that basis. Its own lowest few and each of theirs were then run in the triple-zeta basis, where each method gives its lowest. They all start from r²SCAN's orbitals, so they can miss a state that it puts higher or lacks, as where Hartree–Fock would part the two spins further, or slide into another of the same symmetry. No solution's stability was tested, so one may be a saddle point, and too high. For each free atom, up to eight within 2 eV were run in every method. A d-block atom was also run from every high-spin filling of its s and d orbitals, and of their hybrids. Under about 100 eV, Hartree–Fock then made a like search of its own for the pair, and gives the lower of its two results. MP2 and CCSD(T) weren't run on that search's states. Since r²SCAN doesn't keep Tc's d⁵s², every method, with MP2 and CCSD(T), was also run under about 15 eV from the free atoms' Hartree–Fock orbitals, with Tc in that state and any spins opposed, and gives its lowest result. The turning point of a head-on collision with that energy in the centre-of-mass frame, by interpolating each method's energies. MP2 and CCSD(T) freeze the inner shells of heavy pairs. Hartree–Fock has no correlation, so it's also tallied apart. Pairs of noble gases missed our check against 26 curves of 14 pairs, which were fitted to the scattering of fast beams between 1954 and 1974, and mostly come from one review (Leonas, Sov. Phys. Usp. 15, 266 (1973)). At the middles of those curves, from 0.4 to 78 eV, r²SCAN's closest approach is off by a mean 5.4% (the mark was 5%, the signed mean is +3.7% and the worst 13%), CCSD(T)'s by 5.4% and the ZBL formula's by 9.7%. In its changes between pairs, of a mean 0.61 Å, r²SCAN is off by 21% (the mark was a third), with the right sign in 219 of the 222 over 0.1 Å. Other pairs are unchecked."}], "members": [{"member": "H", "r²SCAN": 0.527, "LDA": 0.526, "PBE0": 0.527, "ωB97M-V": 0.527, "Hartree–Fock": 0.528, "MP2": 0.526, "CCSD(T)": 0.526}, {"member": "He", "r²SCAN": 0.67, "LDA": 0.667, "PBE0": 0.67, "ωB97M-V": 0.671, "Hartree–Fock": 0.674, "MP2": 0.67, "CCSD(T)": 0.67}, {"member": "Be", "r²SCAN": 0.803, "LDA": 0.799, "PBE0": 0.804, "ωB97M-V": 0.805, "Hartree–Fock": 0.808, "MP2": 0.804, "CCSD(T)": 0.805}, {"member": "B", "r²SCAN": 0.828, "LDA": 0.823, "PBE0": 0.828, "ωB97M-V": 0.829, "Hartree–Fock": 0.834, "MP2": 0.828, "CCSD(T)": 0.829}, {"member": "C", "r²SCAN": 0.848, "LDA": 0.842, "PBE0": 0.848, "ωB97M-V": 0.848, "Hartree–Fock": 0.856, "MP2": 0.846, "CCSD(T)": 0.848}, {"member": "N", "r²SCAN": 0.881, "LDA": 0.874, "PBE0": 0.88, "ωB97M-V": 0.881, "Hartree–Fock": 0.89, "MP2": 0.881, "CCSD(T)": 0.882}, {"member": "O", "r²SCAN": 0.904, "LDA": 0.898, "PBE0": 0.904, "ωB97M-V": 0.905, "Hartree–Fock": 0.912, "MP2": 0.905, "CCSD(T)": 0.906}, {"member": "F", "r²SCAN": 0.934, "LDA": 0.928, "PBE0": 0.934, "ωB97M-V": 0.936, "Hartree–Fock": 0.941, "MP2": 0.935, "CCSD(T)": 0.936}, {"member": "Ne", "r²SCAN": 0.974, "LDA": 0.969, "PBE0": 0.974, "ωB97M-V": 0.975, "Hartree–Fock": 0.979, "MP2": 0.975, "CCSD(T)": 0.975}, {"member": "Na", "r²SCAN": 0.994, "LDA": 0.989, "PBE0": 0.994, "ωB97M-V": 0.995, "Hartree–Fock": 0.999, "MP2": 0.995, "CCSD(T)": 0.995}, {"member": "Mg", "r²SCAN": 1.01, "LDA": 1.005, "PBE0": 1.01, "ωB97M-V": 1.012, "Hartree–Fock": 1.015, "MP2": 1.01, "CCSD(T)": 1.011}, {"member": "Al", "r²SCAN": 1.017, "LDA": 1.012, "PBE0": 1.018, "ωB97M-V": 1.018, "Hartree–Fock": 1.024, "MP2": 1.017, "CCSD(T)": 1.018}, {"member": "Si", "r²SCAN": 1.021, "LDA": 1.016, "PBE0": 1.022, "ωB97M-V": 1.022, "Hartree–Fock": 1.029, "MP2": 1.02, "CCSD(T)": 1.021}, {"member": "P", "r²SCAN": 1.037, "LDA": 1.031, "PBE0": 1.037, "ωB97M-V": 1.038, "Hartree–Fock": 1.045, "MP2": 1.036, "CCSD(T)": 1.038}, {"member": "S", "r²SCAN": 1.052, "LDA": 1.045, "PBE0": 1.052, "ωB97M-V": 1.053, "Hartree–Fock": 1.061, "MP2": 1.05, "CCSD(T)": 1.052}, {"member": "Cl", "r²SCAN": 1.077, "LDA": 1.069, "PBE0": 1.076, "ωB97M-V": 1.077, "Hartree–Fock": 1.085, "MP2": 1.076, "CCSD(T)": 1.078}, {"member": "Ar", "r²SCAN": 1.109, "LDA": 1.102, "PBE0": 1.109, "ωB97M-V": 1.111, "Hartree–Fock": 1.118, "MP2": 1.109, "CCSD(T)": 1.111}, {"member": "K", "r²SCAN": 1.122, "LDA": 1.114, "PBE0": 1.122, "ωB97M-V": 1.123, "Hartree–Fock": 1.134, "MP2": 1.123, "CCSD(T)": 1.124}, {"member": "Ca", "r²SCAN": 1.126, "LDA": 1.119, "PBE0": 1.126, "ωB97M-V": 1.129, "Hartree–Fock": 1.141, "MP2": 1.128, "CCSD(T)": 1.131}, {"member": "Sc", "r²SCAN": 1.12, "LDA": 1.113, "PBE0": 1.121, "ωB97M-V": 1.123, "Hartree–Fock": 1.135, "MP2": 1.122, "CCSD(T)": 1.124}, {"member": "Ti", "r²SCAN": 1.117, "LDA": 1.108, "PBE0": 1.117, "ωB97M-V": 1.119, "Hartree–Fock": 1.133, "MP2": 1.116, "CCSD(T)": 1.12}, {"member": "Cr", "r²SCAN": 1.115, "LDA": 1.105, "PBE0": 1.116, "ωB97M-V": 1.116, "Hartree–Fock": 1.13, "MP2": 1.114, "CCSD(T)": 1.116}, {"member": "Mn", "r²SCAN": 1.111, "LDA": 1.102, "PBE0": 1.113, "ωB97M-V": 1.114, "Hartree–Fock": 1.131, "MP2": 1.116, "CCSD(T)": 1.118}, {"member": "Fe", "r²SCAN": 1.103, "LDA": 1.095, "PBE0": 1.105, "ωB97M-V": 1.106, "Hartree–Fock": 1.121, "MP2": 1.104, "CCSD(T)": 1.108}, {"member": "Co", "r²SCAN": 1.097, "LDA": 1.09, "PBE0": 1.098, "ωB97M-V": 1.1, "Hartree–Fock": 1.113, "MP2": 1.098, "CCSD(T)": 1.101}, {"member": "Ni", "r²SCAN": 1.095, "LDA": 1.089, "PBE0": 1.096, "ωB97M-V": 1.097, "Hartree–Fock": 1.108, "MP2": 1.096, "CCSD(T)": 1.097}, {"member": "Cu", "r²SCAN": 1.1, "LDA": 1.096, "PBE0": 1.101, "ωB97M-V": 1.102, "Hartree–Fock": 1.106, "MP2": 1.1, "CCSD(T)": 1.101}, {"member": "Zn", "r²SCAN": 1.111, "LDA": 1.107, "PBE0": 1.112, "ωB97M-V": 1.113, "Hartree–Fock": 1.116, "MP2": 1.111, "CCSD(T)": 1.112}, {"member": "Ga", "r²SCAN": 1.114, "LDA": 1.109, "PBE0": 1.115, "ωB97M-V": 1.116, "Hartree–Fock": 1.121, "MP2": 1.113, "CCSD(T)": 1.115}, {"member": "Ge", "r²SCAN": 1.116, "LDA": 1.111, "PBE0": 1.117, "ωB97M-V": 1.118, "Hartree–Fock": 1.124, "MP2": 1.115, "CCSD(T)": 1.117}, {"member": "As", "r²SCAN": 1.13, "LDA": 1.124, "PBE0": 1.131, "ωB97M-V": 1.132, "Hartree–Fock": 1.139, "MP2": 1.129, "CCSD(T)": 1.131}, {"member": "Se", "r²SCAN": 1.144, "LDA": 1.137, "PBE0": 1.144, "ωB97M-V": 1.145, "Hartree–Fock": 1.151, "MP2": 1.142, "CCSD(T)": 1.144}, {"member": "Br", "r²SCAN": 1.165, "LDA": 1.159, "PBE0": 1.165, "ωB97M-V": 1.166, "Hartree–Fock": 1.173, "MP2": 1.166, "CCSD(T)": 1.167}, {"member": "Kr", "r²SCAN": 1.195, "LDA": 1.188, "PBE0": 1.195, "ωB97M-V": 1.196, "Hartree–Fock": 1.202, "MP2": 1.195, "CCSD(T)": 1.197}, {"member": "Rb", "r²SCAN": 1.208, "LDA": 1.201, "PBE0": 1.207, "ωB97M-V": 1.209, "Hartree–Fock": 1.218, "MP2": 1.208, "CCSD(T)": 1.21}, {"member": "Sr", "r²SCAN": 1.214, "LDA": 1.207, "PBE0": 1.214, "ωB97M-V": 1.216, "Hartree–Fock": 1.226, "MP2": 1.214, "CCSD(T)": 1.217}, {"member": "Y", "r²SCAN": 1.213, "LDA": 1.206, "PBE0": 1.213, "ωB97M-V": 1.215, "Hartree–Fock": 1.225, "MP2": 1.213, "CCSD(T)": 1.216}, {"member": "Zr", "r²SCAN": 1.212, "LDA": 1.203, "PBE0": 1.211, "ωB97M-V": 1.212, "Hartree–Fock": 1.224, "MP2": 1.21, "CCSD(T)": 1.214}, {"member": "Nb", "r²SCAN": 1.212, "LDA": 1.203, "PBE0": 1.211, "ωB97M-V": 1.211, "Hartree–Fock": 1.225, "MP2": 1.211, "CCSD(T)": 1.213}, {"member": "Mo", "r²SCAN": 1.213, "LDA": 1.203, "PBE0": 1.212, "ωB97M-V": 1.211, "Hartree–Fock": 1.229, "MP2": 1.209, "CCSD(T)": 1.213}, {"member": "Tc", "r²SCAN": 1.209, "LDA": 1.199, "PBE0": 1.208, "ωB97M-V": 1.21, "Hartree–Fock": 1.226, "MP2": 1.208, "CCSD(T)": 1.212}, {"member": "Ru", "r²SCAN": 1.21, "LDA": 1.2, "PBE0": 1.21, "ωB97M-V": 1.21, "Hartree–Fock": 1.224, "MP2": 1.206, "CCSD(T)": 1.21}, {"member": "Pd", "r²SCAN": 1.218, "LDA": 1.212, "PBE0": 1.219, "ωB97M-V": 1.221, "Hartree–Fock": 1.228, "MP2": 1.218, "CCSD(T)": 1.22}, {"member": "Ag", "r²SCAN": 1.227, "LDA": 1.221, "PBE0": 1.228, "ωB97M-V": 1.229, "Hartree–Fock": 1.236, "MP2": 1.227, "CCSD(T)": 1.229}, {"member": "Cd", "r²SCAN": 1.235, "LDA": 1.23, "PBE0": 1.236, "ωB97M-V": 1.237, "Hartree–Fock": 1.243, "MP2": 1.235, "CCSD(T)": 1.238}, {"member": "In", "r²SCAN": 1.235, "LDA": 1.229, "PBE0": 1.235, "ωB97M-V": 1.237, "Hartree–Fock": 1.244, "MP2": 1.234, "CCSD(T)": 1.236}, {"member": "Sn", "r²SCAN": 1.233, "LDA": 1.226, "PBE0": 1.233, "ωB97M-V": 1.234, "Hartree–Fock": 1.243, "MP2": 1.232, "CCSD(T)": 1.234}, {"member": "Sb", "r²SCAN": 1.242, "LDA": 1.235, "PBE0": 1.242, "ωB97M-V": 1.243, "Hartree–Fock": 1.252, "MP2": 1.241, "CCSD(T)": 1.243}, {"member": "Te", "r²SCAN": 1.25, "LDA": 1.242, "PBE0": 1.249, "ωB97M-V": 1.251, "Hartree–Fock": 1.259, "MP2": 1.248, "CCSD(T)": 1.25}, {"member": "I", "r²SCAN": 1.266, "LDA": 1.258, "PBE0": 1.265, "ωB97M-V": 1.267, "Hartree–Fock": 1.275, "MP2": 1.264, "CCSD(T)": 1.267}, {"member": "Xe", "r²SCAN": 1.288, "LDA": 1.281, "PBE0": 1.288, "ωB97M-V": 1.29, "Hartree–Fock": 1.298, "MP2": 1.287, "CCSD(T)": 1.29}, {"member": "Cs", "r²SCAN": 1.294, "LDA": 1.286, "PBE0": 1.294, "ωB97M-V": 1.295, "Hartree–Fock": 1.306, "MP2": 1.296, "CCSD(T)": 1.298}, {"member": "Ba", "r²SCAN": 1.292, "LDA": 1.284, "PBE0": 1.292, "ωB97M-V": 1.294, "Hartree–Fock": 1.306, "MP2": 1.295, "CCSD(T)": 1.297}, {"member": "La", "r²SCAN": 1.285, "LDA": 1.276, "PBE0": 1.286, "ωB97M-V": 1.287, "Hartree–Fock": 1.303, "MP2": 1.289, "CCSD(T)": 1.292}, {"member": "Lu", "r²SCAN": 1.234, "LDA": 1.228, "PBE0": 1.235, "ωB97M-V": 1.237, "Hartree–Fock": 1.245, "MP2": 1.232, "CCSD(T)": 1.236}, {"member": "Hf", "r²SCAN": 1.237, "LDA": 1.231, "PBE0": 1.238, "ωB97M-V": 1.24, "Hartree–Fock": 1.249, "MP2": 1.236, "CCSD(T)": 1.24}, {"member": "Ta", "r²SCAN": 1.239, "LDA": 1.232, "PBE0": 1.24, "ωB97M-V": 1.242, "Hartree–Fock": 1.251, "MP2": 1.237, "CCSD(T)": 1.241}, {"member": "W", "r²SCAN": 1.245, "LDA": 1.236, "PBE0": 1.245, "ωB97M-V": 1.245, "Hartree–Fock": 1.259, "MP2": 1.241, "CCSD(T)": 1.245}, {"member": "Re", "r²SCAN": 1.246, "LDA": 1.237, "PBE0": 1.246, "ωB97M-V": 1.248, "Hartree–Fock": 1.262, "MP2": 1.25, "CCSD(T)": 1.252}, {"member": "Os", "r²SCAN": 1.245, "LDA": 1.236, "PBE0": 1.245, "ωB97M-V": 1.247, "Hartree–Fock": 1.261, "MP2": 1.246, "CCSD(T)": 1.249}, {"member": "Ir", "r²SCAN": 1.25, "LDA": 1.242, "PBE0": 1.251, "ωB97M-V": 1.252, "Hartree–Fock": 1.264, "MP2": 1.251, "CCSD(T)": 1.254}, {"member": "Pt", "r²SCAN": 1.258, "LDA": 1.251, "PBE0": 1.259, "ωB97M-V": 1.26, "Hartree–Fock": 1.269, "MP2": 1.259, "CCSD(T)": 1.261}, {"member": "Au", "r²SCAN": 1.27, "LDA": 1.265, "PBE0": 1.271, "ωB97M-V": 1.273, "Hartree–Fock": 1.28, "MP2": 1.271, "CCSD(T)": 1.273}, {"member": "Hg", "r²SCAN": 1.284, "LDA": 1.278, "PBE0": 1.284, "ωB97M-V": 1.286, "Hartree–Fock": 1.292, "MP2": 1.284, "CCSD(T)": 1.286}, {"member": "Tl", "r²SCAN": 1.285, "LDA": 1.279, "PBE0": 1.285, "ωB97M-V": 1.286, "Hartree–Fock": 1.294, "MP2": 1.284, "CCSD(T)": 1.287}, {"member": "Pb", "r²SCAN": 1.285, "LDA": 1.278, "PBE0": 1.285, "ωB97M-V": 1.286, "Hartree–Fock": 1.294, "MP2": 1.283, "CCSD(T)": 1.286}, {"member": "Bi", "r²SCAN": 1.295, "LDA": 1.287, "PBE0": 1.294, "ωB97M-V": 1.295, "Hartree–Fock": 1.304, "MP2": 1.293, "CCSD(T)": 1.296}], "agreement": {"margin": 0.005, "all methods but Hartree–Fock": {"on_each_member's_sign": {"agree": 67, "disagree": 0}, "on_each_pair's_order": {"agree": 2084, "disagree": 0, "too_close_to_tell": 127}}, "all methods": {"on_each_member's_sign": {"agree": 67, "disagree": 0}, "on_each_pair's_order": {"agree": 2069, "disagree": 4, "too_close_to_tell": 138}}, "LDA against r²SCAN": {"on_each_member's_sign": {"agree": 67, "disagree": 0}, "on_each_pair's_order": {"agree": 2094, "disagree": 0, "too_close_to_tell": 117}, "mean_difference": -0.00676, "mean_absolute_difference_as_percent_of_the_mean_size": 0.6, "mean_absolute_difference_in_changes_between_members_as_percent_of_their_mean_size": 1.2}, "PBE0 against r²SCAN": {"on_each_member's_sign": {"agree": 67, "disagree": 0}, "on_each_pair's_order": {"agree": 2101, "disagree": 0, "too_close_to_tell": 110}, "mean_difference": 0.000239, "mean_absolute_difference_as_percent_of_the_mean_size": 0.0, "mean_absolute_difference_in_changes_between_members_as_percent_of_their_mean_size": 0.5}, "ωB97M-V against r²SCAN": {"on_each_member's_sign": {"agree": 67, "disagree": 0}, "on_each_pair's_order": {"agree": 2099, "disagree": 0, "too_close_to_tell": 112}, "mean_difference": 0.00146, "mean_absolute_difference_as_percent_of_the_mean_size": 0.1, "mean_absolute_difference_in_changes_between_members_as_percent_of_their_mean_size": 0.7}, "MP2 against r²SCAN": {"on_each_member's_sign": {"agree": 67, "disagree": 0}, "on_each_pair's_order": {"agree": 2098, "disagree": 0, "too_close_to_tell": 113}, "mean_difference": -0.000194, "mean_absolute_difference_as_percent_of_the_mean_size": 0.1, "mean_absolute_difference_in_changes_between_members_as_percent_of_their_mean_size": 1.2}, "CCSD(T) against r²SCAN": {"on_each_member's_sign": {"agree": 67, "disagree": 0}, "on_each_pair's_order": {"agree": 2099, "disagree": 0, "too_close_to_tell": 112}, "mean_difference": 0.00199, "mean_absolute_difference_as_percent_of_the_mean_size": 0.2, "mean_absolute_difference_in_changes_between_members_as_percent_of_their_mean_size": 1.1}, "Hartree–Fock against r²SCAN": {"on_each_member's_sign": {"agree": 67, "disagree": 0}, "on_each_pair's_order": {"agree": 2089, "disagree": 0, "too_close_to_tell": 122}, "mean_difference": 0.0104, "mean_absolute_difference_as_percent_of_the_mean_size": 0.9, "mean_absolute_difference_in_changes_between_members_as_percent_of_their_mean_size": 2.8}}}, {"quantity": "the closest approach at 100 eV less the ZBL formula's, in % of that", "methods_and_checks": [{"for": ["H", "He", "Be", "B", "C", "N", "O", "F", "Ne", "Na", "Mg", "Al", "Si", "P", "S", "Cl", "Ar", "K", "Ca", "Sc", "Ti", "Cr", "Mn", "Fe", "Co", "Ni", "Cu", "Zn", "Ga", "Ge", "As", "Se", "Br", "Kr", "Rb", "Sr", "Y", "Zr", "Nb", "Mo", "Ru", "Pd", "Ag", "Cd", "In", "Sn", "Sb", "Te", "I", "Xe", "Cs", "Ba", "La", "Lu", "Hf", "Ta", "W", "Re", "Os", "Ir", "Pt", "Au", "Hg", "Tl", "Pb", "Bi"], "about": "All-electron calculations in PySCF, spin-unrestricted, with scalar relativity (spin-free X2C), Gaussian nuclei, density fitting and no spin–orbit coupling. The basis is Dyall's uncontracted all-electron triple-zeta one, to which we added even-tempered diffuse functions, and d and f functions in its gaps. It has no counterpoise correction. Of the functionals, r²SCAN is the main one, and only ωB97M-V has a term for dispersion. At each distance r²SCAN searched the spins and the numbers of filled σ, π, δ and φ orbitals, in the like double-zeta basis, with real orbitals and the symmetry C2v. It moved one electron at a time, tried the neighbouring distances' configurations and orbitals, and tried opposite spins on the two atoms. The other methods ranked up to twelve of its configurations within 2 eV of its lowest, in that basis. Its own lowest few and each of theirs were then run in the triple-zeta basis, where each method gives its lowest. They all start from r²SCAN's orbitals, so they can miss a state that it puts higher or lacks, as where Hartree–Fock would part the two spins further, or slide into another of the same symmetry. No solution's stability was tested, so one may be a saddle point, and too high. For each free atom, up to eight within 2 eV were run in every method. A d-block atom was also run from every high-spin filling of its s and d orbitals, and of their hybrids. Under about 100 eV, Hartree–Fock then made a like search of its own for the pair, and gives the lower of its two results. MP2 and CCSD(T) weren't run on that search's states. The turning point of a head-on collision with that energy in the centre-of-mass frame, by interpolating each method's energies. MP2 and CCSD(T) freeze the inner shells of heavy pairs. Hartree–Fock has no correlation, so it's also tallied apart. Pairs of noble gases missed our check against 26 curves of 14 pairs, which were fitted to the scattering of fast beams between 1954 and 1974, and mostly come from one review (Leonas, Sov. Phys. Usp. 15, 266 (1973)). At the middles of those curves, from 0.4 to 78 eV, r²SCAN's closest approach is off by a mean 5.4% (the mark was 5%, the signed mean is +3.7% and the worst 13%), CCSD(T)'s by 5.4% and the ZBL formula's by 9.7%. In its changes between pairs, of a mean 0.61 Å, r²SCAN is off by 21% (the mark was a third), with the right sign in 219 of the 222 over 0.1 Å. Other pairs are unchecked."}, {"for": ["Tc"], "about": "All-electron calculations in PySCF, spin-unrestricted, with scalar relativity (spin-free X2C), Gaussian nuclei, density fitting and no spin–orbit coupling. The basis is Dyall's uncontracted all-electron triple-zeta one, to which we added even-tempered diffuse functions, and d and f functions in its gaps. It has no counterpoise correction. Of the functionals, r²SCAN is the main one, and only ωB97M-V has a term for dispersion. At each distance r²SCAN searched the spins and the numbers of filled σ, π, δ and φ orbitals, in the like double-zeta basis, with real orbitals and the symmetry C2v. It moved one electron at a time, tried the neighbouring distances' configurations and orbitals, and tried opposite spins on the two atoms. The other methods ranked up to twelve of its configurations within 2 eV of its lowest, in that basis. Its own lowest few and each of theirs were then run in the triple-zeta basis, where each method gives its lowest. They all start from r²SCAN's orbitals, so they can miss a state that it puts higher or lacks, as where Hartree–Fock would part the two spins further, or slide into another of the same symmetry. No solution's stability was tested, so one may be a saddle point, and too high. For each free atom, up to eight within 2 eV were run in every method. A d-block atom was also run from every high-spin filling of its s and d orbitals, and of their hybrids. Under about 100 eV, Hartree–Fock then made a like search of its own for the pair, and gives the lower of its two results. MP2 and CCSD(T) weren't run on that search's states. Since r²SCAN doesn't keep Tc's d⁵s², every method, with MP2 and CCSD(T), was also run under about 15 eV from the free atoms' Hartree–Fock orbitals, with Tc in that state and any spins opposed, and gives its lowest result. The turning point of a head-on collision with that energy in the centre-of-mass frame, by interpolating each method's energies. MP2 and CCSD(T) freeze the inner shells of heavy pairs. Hartree–Fock has no correlation, so it's also tallied apart. Pairs of noble gases missed our check against 26 curves of 14 pairs, which were fitted to the scattering of fast beams between 1954 and 1974, and mostly come from one review (Leonas, Sov. Phys. Usp. 15, 266 (1973)). At the middles of those curves, from 0.4 to 78 eV, r²SCAN's closest approach is off by a mean 5.4% (the mark was 5%, the signed mean is +3.7% and the worst 13%), CCSD(T)'s by 5.4% and the ZBL formula's by 9.7%. In its changes between pairs, of a mean 0.61 Å, r²SCAN is off by 21% (the mark was a third), with the right sign in 219 of the 222 over 0.1 Å. Other pairs are unchecked."}], "members": [{"member": "H", "r²SCAN": -5.0, "LDA": -5.1, "PBE0": -5.0, "ωB97M-V": -5.0, "Hartree–Fock": -4.8, "MP2": -5.1, "CCSD(T)": -5.1}, {"member": "He", "r²SCAN": -1.2, "LDA": -1.7, "PBE0": -1.2, "ωB97M-V": -1.1, "Hartree–Fock": -0.6, "MP2": -1.2, "CCSD(T)": -1.1}, {"member": "Be", "r²SCAN": -0.4, "LDA": -0.9, "PBE0": -0.4, "ωB97M-V": -0.3, "Hartree–Fock": 0.2, "MP2": -0.4, "CCSD(T)": -0.3}, {"member": "B", "r²SCAN": -2.4, "LDA": -3.0, "PBE0": -2.4, "ωB97M-V": -2.4, "Hartree–Fock": -1.7, "MP2": -2.5, "CCSD(T)": -2.3}, {"member": "C", "r²SCAN": -4.0, "LDA": -4.7, "PBE0": -4.0, "ωB97M-V": -4.0, "Hartree–Fock": -3.1, "MP2": -4.2, "CCSD(T)": -3.9}, {"member": "N", "r²SCAN": -3.4, "LDA": -4.1, "PBE0": -3.5, "ωB97M-V": -3.4, "Hartree–Fock": -2.4, "MP2": -3.4, "CCSD(T)": -3.2}, {"member": "O", "r²SCAN": -3.4, "LDA": -4.1, "PBE0": -3.5, "ωB97M-V": -3.3, "Hartree–Fock": -2.5, "MP2": -3.4, "CCSD(T)": -3.2}, {"member": "F", "r²SCAN": -2.5, "LDA": -3.1, "PBE0": -2.5, "ωB97M-V": -2.3, "Hartree–Fock": -1.7, "MP2": -2.4, "CCSD(T)": -2.3}, {"member": "Ne", "r²SCAN": -0.3, "LDA": -0.8, "PBE0": -0.3, "ωB97M-V": -0.2, "Hartree–Fock": 0.2, "MP2": -0.2, "CCSD(T)": -0.2}, {"member": "Na", "r²SCAN": 0.0, "LDA": -0.5, "PBE0": 0.0, "ωB97M-V": 0.1, "Hartree–Fock": 0.5, "MP2": 0.0, "CCSD(T)": 0.1}, {"member": "Mg", "r²SCAN": 0.0, "LDA": -0.5, "PBE0": 0.0, "ωB97M-V": 0.2, "Hartree–Fock": 0.5, "MP2": 0.0, "CCSD(T)": 0.1}, {"member": "Al", "r²SCAN": -0.7, "LDA": -1.2, "PBE0": -0.6, "ωB97M-V": -0.6, "Hartree–Fock": -0.1, "MP2": -0.7, "CCSD(T)": -0.6}, {"member": "Si", "r²SCAN": -1.5, "LDA": -2.1, "PBE0": -1.5, "ωB97M-V": -1.5, "Hartree–Fock": -0.8, "MP2": -1.7, "CCSD(T)": -1.5}, {"member": "P", "r²SCAN": -1.2, "LDA": -1.8, "PBE0": -1.2, "ωB97M-V": -1.1, "Hartree–Fock": -0.4, "MP2": -1.3, "CCSD(T)": -1.1}, {"member": "S", "r²SCAN": -0.8, "LDA": -1.4, "PBE0": -0.8, "ωB97M-V": -0.8, "Hartree–Fock": 0.0, "MP2": -1.0, "CCSD(T)": -0.8}, {"member": "Cl", "r²SCAN": 0.5, "LDA": -0.2, "PBE0": 0.5, "ωB97M-V": 0.6, "Hartree–Fock": 1.3, "MP2": 0.4, "CCSD(T)": 0.6}, {"member": "Ar", "r²SCAN": 2.6, "LDA": 1.9, "PBE0": 2.5, "ωB97M-V": 2.7, "Hartree–Fock": 3.4, "MP2": 2.6, "CCSD(T)": 2.8}, {"member": "K", "r²SCAN": 2.9, "LDA": 2.2, "PBE0": 2.9, "ωB97M-V": 3.0, "Hartree–Fock": 4.0, "MP2": 3.0, "CCSD(T)": 3.1}, {"member": "Ca", "r²SCAN": 2.4, "LDA": 1.8, "PBE0": 2.5, "ωB97M-V": 2.7, "Hartree–Fock": 3.8, "MP2": 2.6, "CCSD(T)": 2.9}, {"member": "Sc", "r²SCAN": 1.2, "LDA": 0.5, "PBE0": 1.2, "ωB97M-V": 1.4, "Hartree–Fock": 2.5, "MP2": 1.3, "CCSD(T)": 1.5}, {"member": "Ti", "r²SCAN": 0.2, "LDA": -0.6, "PBE0": 0.1, "ωB97M-V": 0.3, "Hartree–Fock": 1.6, "MP2": 0.1, "CCSD(T)": 0.4}, {"member": "Cr", "r²SCAN": -1.3, "LDA": -2.1, "PBE0": -1.2, "ωB97M-V": -1.2, "Hartree–Fock": 0.0, "MP2": -1.4, "CCSD(T)": -1.2}, {"member": "Mn", "r²SCAN": -2.2, "LDA": -3.1, "PBE0": -2.1, "ωB97M-V": -1.9, "Hartree–Fock": -0.5, "MP2": -1.8, "CCSD(T)": -1.6}, {"member": "Fe", "r²SCAN": -3.5, "LDA": -4.2, "PBE0": -3.4, "ωB97M-V": -3.2, "Hartree–Fock": -1.9, "MP2": -3.4, "CCSD(T)": -3.1}, {"member": "Co", "r²SCAN": -4.6, "LDA": -5.2, "PBE0": -4.4, "ωB97M-V": -4.3, "Hartree–Fock": -3.1, "MP2": -4.5, "CCSD(T)": -4.2}, {"member": "Ni", "r²SCAN": -5.2, "LDA": -5.8, "PBE0": -5.1, "ωB97M-V": -5.0, "Hartree–Fock": -4.1, "MP2": -5.1, "CCSD(T)": -5.0}, {"member": "Cu", "r²SCAN": -5.3, "LDA": -5.6, "PBE0": -5.2, "ωB97M-V": -5.0, "Hartree–Fock": -4.7, "MP2": -5.2, "CCSD(T)": -5.1}, {"member": "Zn", "r²SCAN": -4.8, "LDA": -5.1, "PBE0": -4.7, "ωB97M-V": -4.6, "Hartree–Fock": -4.3, "MP2": -4.8, "CCSD(T)": -4.7}, {"member": "Ga", "r²SCAN": -4.9, "LDA": -5.3, "PBE0": -4.9, "ωB97M-V": -4.8, "Hartree–Fock": -4.3, "MP2": -5.0, "CCSD(T)": -4.9}, {"member": "Ge", "r²SCAN": -5.2, "LDA": -5.6, "PBE0": -5.1, "ωB97M-V": -5.0, "Hartree–Fock": -4.5, "MP2": -5.3, "CCSD(T)": -5.1}, {"member": "As", "r²SCAN": -4.3, "LDA": -4.8, "PBE0": -4.3, "ωB97M-V": -4.2, "Hartree–Fock": -3.6, "MP2": -4.4, "CCSD(T)": -4.3}, {"member": "Se", "r²SCAN": -3.6, "LDA": -4.1, "PBE0": -3.6, "ωB97M-V": -3.5, "Hartree–Fock": -2.9, "MP2": -3.7, "CCSD(T)": -3.6}, {"member": "Br", "r²SCAN": -2.1, "LDA": -2.7, "PBE0": -2.2, "ωB97M-V": -2.1, "Hartree–Fock": -1.5, "MP2": -2.1, "CCSD(T)": -2.0}, {"member": "Kr", "r²SCAN": 0.0, "LDA": -0.6, "PBE0": -0.1, "ωB97M-V": 0.1, "Hartree–Fock": 0.6, "MP2": 0.0, "CCSD(T)": 0.1}, {"member": "Rb", "r²SCAN": 0.7, "LDA": 0.1, "PBE0": 0.6, "ωB97M-V": 0.8, "Hartree–Fock": 1.5, "MP2": 0.7, "CCSD(T)": 0.8}, {"member": "Sr", "r²SCAN": 0.8, "LDA": 0.2, "PBE0": 0.8, "ωB97M-V": 1.0, "Hartree–Fock": 1.8, "MP2": 0.9, "CCSD(T)": 1.1}, {"member": "Y", "r²SCAN": 0.5, "LDA": -0.1, "PBE0": 0.4, "ωB97M-V": 0.6, "Hartree–Fock": 1.4, "MP2": 0.4, "CCSD(T)": 0.7}, {"member": "Zr", "r²SCAN": 0.0, "LDA": -0.7, "PBE0": -0.1, "ωB97M-V": 0.0, "Hartree–Fock": 1.0, "MP2": -0.2, "CCSD(T)": 0.1}, {"member": "Nb", "r²SCAN": -0.3, "LDA": -1.0, "PBE0": -0.4, "ωB97M-V": -0.4, "Hartree–Fock": 0.8, "MP2": -0.4, "CCSD(T)": -0.2}, {"member": "Mo", "r²SCAN": -0.5, "LDA": -1.4, "PBE0": -0.6, "ωB97M-V": -0.7, "Hartree–Fock": 0.8, "MP2": -0.9, "CCSD(T)": -0.5}, {"member": "Tc", "r²SCAN": -1.1, "LDA": -1.9, "PBE0": -1.2, "ωB97M-V": -1.1, "Hartree–Fock": 0.3, "MP2": -1.2, "CCSD(T)": -0.9}, {"member": "Ru", "r²SCAN": -1.4, "LDA": -2.2, "PBE0": -1.4, "ωB97M-V": -1.3, "Hartree–Fock": -0.2, "MP2": -1.7, "CCSD(T)": -1.3}, {"member": "Pd", "r²SCAN": -1.3, "LDA": -1.7, "PBE0": -1.2, "ωB97M-V": -1.0, "Hartree–Fock": -0.5, "MP2": -1.2, "CCSD(T)": -1.1}, {"member": "Ag", "r²SCAN": -0.8, "LDA": -1.2, "PBE0": -0.7, "ωB97M-V": -0.6, "Hartree–Fock": -0.1, "MP2": -0.8, "CCSD(T)": -0.6}, {"member": "Cd", "r²SCAN": -0.3, "LDA": -0.8, "PBE0": -0.3, "ωB97M-V": -0.2, "Hartree–Fock": 0.3, "MP2": -0.3, "CCSD(T)": -0.2}, {"member": "In", "r²SCAN": -0.6, "LDA": -1.1, "PBE0": -0.6, "ωB97M-V": -0.5, "Hartree–Fock": 0.1, "MP2": -0.7, "CCSD(T)": -0.5}, {"member": "Sn", "r²SCAN": -1.0, "LDA": -1.6, "PBE0": -1.0, "ωB97M-V": -0.9, "Hartree–Fock": -0.3, "MP2": -1.2, "CCSD(T)": -1.0}, {"member": "Sb", "r²SCAN": -0.5, "LDA": -1.1, "PBE0": -0.5, "ωB97M-V": -0.4, "Hartree–Fock": 0.2, "MP2": -0.6, "CCSD(T)": -0.5}, {"member": "Te", "r²SCAN": -0.1, "LDA": -0.7, "PBE0": -0.2, "ωB97M-V": -0.1, "Hartree–Fock": 0.6, "MP2": -0.3, "CCSD(T)": -0.1}, {"member": "I", "r²SCAN": 0.9, "LDA": 0.3, "PBE0": 0.9, "ωB97M-V": 1.0, "Hartree–Fock": 1.6, "MP2": 0.8, "CCSD(T)": 1.0}, {"member": "Xe", "r²SCAN": 2.4, "LDA": 1.9, "PBE0": 2.4, "ωB97M-V": 2.6, "Hartree–Fock": 3.2, "MP2": 2.4, "CCSD(T)": 2.6}, {"member": "Cs", "r²SCAN": 2.7, "LDA": 2.1, "PBE0": 2.7, "ωB97M-V": 2.8, "Hartree–Fock": 3.7, "MP2": 2.9, "CCSD(T)": 3.0}, {"member": "Ba", "r²SCAN": 2.3, "LDA": 1.7, "PBE0": 2.3, "ωB97M-V": 2.5, "Hartree–Fock": 3.5, "MP2": 2.5, "CCSD(T)": 2.7}, {"member": "La", "r²SCAN": 1.6, "LDA": 0.9, "PBE0": 1.6, "ωB97M-V": 1.7, "Hartree–Fock": 3.0, "MP2": 1.9, "CCSD(T)": 2.1}, {"member": "Lu", "r²SCAN": -4.9, "LDA": -5.4, "PBE0": -4.8, "ωB97M-V": -4.7, "Hartree–Fock": -4.0, "MP2": -5.0, "CCSD(T)": -4.7}, {"member": "Hf", "r²SCAN": -4.7, "LDA": -5.3, "PBE0": -4.7, "ωB97M-V": -4.5, "Hartree–Fock": -3.9, "MP2": -4.9, "CCSD(T)": -4.5}, {"member": "Ta", "r²SCAN": -4.7, "LDA": -5.3, "PBE0": -4.7, "ωB97M-V": -4.5, "Hartree–Fock": -3.8, "MP2": -4.9, "CCSD(T)": -4.6}, {"member": "W", "r²SCAN": -4.5, "LDA": -5.2, "PBE0": -4.5, "ωB97M-V": -4.5, "Hartree–Fock": -3.3, "MP2": -4.7, "CCSD(T)": -4.5}, {"member": "Re", "r²SCAN": -4.5, "LDA": -5.2, "PBE0": -4.5, "ωB97M-V": -4.4, "Hartree–Fock": -3.3, "MP2": -4.2, "CCSD(T)": -4.0}, {"member": "Os", "r²SCAN": -4.7, "LDA": -5.4, "PBE0": -4.7, "ωB97M-V": -4.6, "Hartree–Fock": -3.5, "MP2": -4.6, "CCSD(T)": -4.4}, {"member": "Ir", "r²SCAN": -4.4, "LDA": -5.0, "PBE0": -4.4, "ωB97M-V": -4.3, "Hartree–Fock": -3.4, "MP2": -4.3, "CCSD(T)": -4.1}, {"member": "Pt", "r²SCAN": -4.0, "LDA": -4.5, "PBE0": -3.9, "ωB97M-V": -3.8, "Hartree–Fock": -3.1, "MP2": -3.9, "CCSD(T)": -3.7}, {"member": "Au", "r²SCAN": -3.2, "LDA": -3.6, "PBE0": -3.1, "ωB97M-V": -3.0, "Hartree–Fock": -2.5, "MP2": -3.1, "CCSD(T)": -2.9}, {"member": "Hg", "r²SCAN": -2.2, "LDA": -2.7, "PBE0": -2.2, "ωB97M-V": -2.1, "Hartree–Fock": -1.6, "MP2": -2.2, "CCSD(T)": -2.1}, {"member": "Tl", "r²SCAN": -2.3, "LDA": -2.8, "PBE0": -2.3, "ωB97M-V": -2.2, "Hartree–Fock": -1.6, "MP2": -2.3, "CCSD(T)": -2.2}, {"member": "Pb", "r²SCAN": -2.4, "LDA": -3.0, "PBE0": -2.5, "ωB97M-V": -2.4, "Hartree–Fock": -1.7, "MP2": -2.6, "CCSD(T)": -2.4}, {"member": "Bi", "r²SCAN": -1.8, "LDA": -2.4, "PBE0": -1.9, "ωB97M-V": -1.8, "Hartree–Fock": -1.1, "MP2": -1.9, "CCSD(T)": -1.7}], "agreement": {"margin": 0.5, "all methods but Hartree–Fock": {"on_each_member's_sign": {"agree": 48, "disagree": 0, "too_close_to_tell": 19}, "on_each_pair's_order": {"agree": 1828, "disagree": 0, "too_close_to_tell": 383}}, "all methods": {"on_each_member's_sign": {"agree": 38, "disagree": 6, "too_close_to_tell": 23}, "on_each_pair's_order": {"agree": 1776, "disagree": 4, "too_close_to_tell": 431}}, "LDA against r²SCAN": {"on_each_member's_sign": {"agree": 49, "disagree": 0, "too_close_to_tell": 18}, "on_each_pair's_order": {"agree": 1857, "disagree": 0, "too_close_to_tell": 354}, "mean_difference": -0.588, "mean_absolute_difference_as_percent_of_the_mean_size": 26.0, "mean_absolute_difference_in_changes_between_members_as_percent_of_their_mean_size": 5.4}, "PBE0 against r²SCAN": {"on_each_member's_sign": {"agree": 53, "disagree": 0, "too_close_to_tell": 14}, "on_each_pair's_order": {"agree": 1877, "disagree": 0, "too_close_to_tell": 334}, "mean_difference": 0.00149, "mean_absolute_difference_as_percent_of_the_mean_size": 2.0, "mean_absolute_difference_in_changes_between_members_as_percent_of_their_mean_size": 2.7}, "ωB97M-V against r²SCAN": {"on_each_member's_sign": {"agree": 52, "disagree": 0, "too_close_to_tell": 15}, "on_each_pair's_order": {"agree": 1867, "disagree": 0, "too_close_to_tell": 344}, "mean_difference": 0.113, "mean_absolute_difference_as_percent_of_the_mean_size": 5.4, "mean_absolute_difference_in_changes_between_members_as_percent_of_their_mean_size": 3.9}, "MP2 against r²SCAN": {"on_each_member's_sign": {"agree": 53, "disagree": 0, "too_close_to_tell": 14}, "on_each_pair's_order": {"agree": 1861, "disagree": 0, "too_close_to_tell": 350}, "mean_difference": -0.0224, "mean_absolute_difference_as_percent_of_the_mean_size": 4.9, "mean_absolute_difference_in_changes_between_members_as_percent_of_their_mean_size": 5.9}, "CCSD(T) against r²SCAN": {"on_each_member's_sign": {"agree": 52, "disagree": 0, "too_close_to_tell": 15}, "on_each_pair's_order": {"agree": 1869, "disagree": 0, "too_close_to_tell": 342}, "mean_difference": 0.163, "mean_absolute_difference_as_percent_of_the_mean_size": 7.3, "mean_absolute_difference_in_changes_between_members_as_percent_of_their_mean_size": 5.6}, "Hartree–Fock against r²SCAN": {"on_each_member's_sign": {"agree": 42, "disagree": 0, "too_close_to_tell": 25}, "on_each_pair's_order": {"agree": 1824, "disagree": 0, "too_close_to_tell": 387}, "mean_difference": 0.885, "mean_absolute_difference_as_percent_of_the_mean_size": 39.1, "mean_absolute_difference_in_changes_between_members_as_percent_of_their_mean_size": 12.6}}}, {"quantity": "the closest approach at 1000 eV, in Å", "methods_and_checks": [{"for": ["H", "He", "Be", "B", "C", "N", "O", "F", "Ne", "Na", "Mg", "Al", "Si", "P", "S", "Cl", "Ar", "K", "Ca", "Sc", "Ti", "Cr", "Mn", "Fe", "Co", "Ni", "Cu", "Zn", "Ga", "Ge", "As", "Se", "Br", "Kr", "Rb", "Sr", "Y", "Zr", "Nb", "Mo", "Ru", "Pd", "Ag", "Cd", "In", "Sn", "Sb", "Te", "I", "Xe", "Cs", "Ba", "La", "Lu", "Hf", "Ta", "W", "Re", "Os", "Ir", "Pt", "Au", "Hg", "Tl", "Pb", "Bi"], "about": "All-electron calculations in PySCF, spin-unrestricted, with scalar relativity (spin-free X2C), Gaussian nuclei, density fitting and no spin–orbit coupling. The basis is Dyall's uncontracted all-electron triple-zeta one, to which we added even-tempered diffuse functions, and d and f functions in its gaps. It has no counterpoise correction. Of the functionals, r²SCAN is the main one, and only ωB97M-V has a term for dispersion. At each distance r²SCAN searched the spins and the numbers of filled σ, π, δ and φ orbitals, in the like double-zeta basis, with real orbitals and the symmetry C2v. It moved one electron at a time, tried the neighbouring distances' configurations and orbitals, and tried opposite spins on the two atoms. The other methods ranked up to twelve of its configurations within 2 eV of its lowest, in that basis. Its own lowest few and each of theirs were then run in the triple-zeta basis, where each method gives its lowest. They all start from r²SCAN's orbitals, so they can miss a state that it puts higher or lacks, as where Hartree–Fock would part the two spins further, or slide into another of the same symmetry. No solution's stability was tested, so one may be a saddle point, and too high. For each free atom, up to eight within 2 eV were run in every method. A d-block atom was also run from every high-spin filling of its s and d orbitals, and of their hybrids. Under about 100 eV, Hartree–Fock then made a like search of its own for the pair, and gives the lower of its two results. MP2 and CCSD(T) weren't run on that search's states. The turning point of a head-on collision with that energy in the centre-of-mass frame, by interpolating each method's energies. MP2 and CCSD(T) freeze the inner shells of heavy pairs. Hartree–Fock has no correlation, so it's also tallied apart. Pairs of noble gases missed our check against 26 curves of 14 pairs, which were fitted to the scattering of fast beams between 1954 and 1974, and mostly come from one review (Leonas, Sov. Phys. Usp. 15, 266 (1973)). At the middles of those curves, from 0.4 to 78 eV, r²SCAN's closest approach is off by a mean 5.4% (the mark was 5%, the signed mean is +3.7% and the worst 13%), CCSD(T)'s by 5.4% and the ZBL formula's by 9.7%. In its changes between pairs, of a mean 0.61 Å, r²SCAN is off by 21% (the mark was a third), with the right sign in 219 of the 222 over 0.1 Å. Other pairs are unchecked."}, {"for": ["Tc"], "about": "All-electron calculations in PySCF, spin-unrestricted, with scalar relativity (spin-free X2C), Gaussian nuclei, density fitting and no spin–orbit coupling. The basis is Dyall's uncontracted all-electron triple-zeta one, to which we added even-tempered diffuse functions, and d and f functions in its gaps. It has no counterpoise correction. Of the functionals, r²SCAN is the main one, and only ωB97M-V has a term for dispersion. At each distance r²SCAN searched the spins and the numbers of filled σ, π, δ and φ orbitals, in the like double-zeta basis, with real orbitals and the symmetry C2v. It moved one electron at a time, tried the neighbouring distances' configurations and orbitals, and tried opposite spins on the two atoms. The other methods ranked up to twelve of its configurations within 2 eV of its lowest, in that basis. Its own lowest few and each of theirs were then run in the triple-zeta basis, where each method gives its lowest. They all start from r²SCAN's orbitals, so they can miss a state that it puts higher or lacks, as where Hartree–Fock would part the two spins further, or slide into another of the same symmetry. No solution's stability was tested, so one may be a saddle point, and too high. For each free atom, up to eight within 2 eV were run in every method. A d-block atom was also run from every high-spin filling of its s and d orbitals, and of their hybrids. Under about 100 eV, Hartree–Fock then made a like search of its own for the pair, and gives the lower of its two results. MP2 and CCSD(T) weren't run on that search's states. Since r²SCAN doesn't keep Tc's d⁵s², every method, with MP2 and CCSD(T), was also run under about 15 eV from the free atoms' Hartree–Fock orbitals, with Tc in that state and any spins opposed, and gives its lowest result. The turning point of a head-on collision with that energy in the centre-of-mass frame, by interpolating each method's energies. MP2 and CCSD(T) freeze the inner shells of heavy pairs. Hartree–Fock has no correlation, so it's also tallied apart. Pairs of noble gases missed our check against 26 curves of 14 pairs, which were fitted to the scattering of fast beams between 1954 and 1974, and mostly come from one review (Leonas, Sov. Phys. Usp. 15, 266 (1973)). At the middles of those curves, from 0.4 to 78 eV, r²SCAN's closest approach is off by a mean 5.4% (the mark was 5%, the signed mean is +3.7% and the worst 13%), CCSD(T)'s by 5.4% and the ZBL formula's by 9.7%. In its changes between pairs, of a mean 0.61 Å, r²SCAN is off by 21% (the mark was a third), with the right sign in 219 of the 222 over 0.1 Å. Other pairs are unchecked."}], "members": [{"member": "H", "r²SCAN": 0.202, "LDA": 0.202, "PBE0": 0.202, "ωB97M-V": 0.202, "Hartree–Fock": 0.202, "MP2": 0.202, "CCSD(T)": 0.202}, {"member": "He", "r²SCAN": 0.283, "LDA": 0.283, "PBE0": 0.283, "ωB97M-V": 0.283, "Hartree–Fock": 0.283, "MP2": 0.283, "CCSD(T)": 0.283}, {"member": "Be", "r²SCAN": 0.369, "LDA": 0.368, "PBE0": 0.369, "ωB97M-V": 0.369, "Hartree–Fock": 0.369, "MP2": 0.369, "CCSD(T)": 0.369}, {"member": "B", "r²SCAN": 0.399, "LDA": 0.398, "PBE0": 0.399, "ωB97M-V": 0.399, "Hartree–Fock": 0.4, "MP2": 0.399, "CCSD(T)": 0.399}, {"member": "C", "r²SCAN": 0.425, "LDA": 0.424, "PBE0": 0.425, "ωB97M-V": 0.425, "Hartree–Fock": 0.426, "MP2": 0.425, "CCSD(T)": 0.425}, {"member": "N", "r²SCAN": 0.449, "LDA": 0.448, "PBE0": 0.448, "ωB97M-V": 0.449, "Hartree–Fock": 0.449, "MP2": 0.449, "CCSD(T)": 0.449}, {"member": "O", "r²SCAN": 0.467, "LDA": 0.466, "PBE0": 0.467, "ωB97M-V": 0.467, "Hartree–Fock": 0.468, "MP2": 0.467, "CCSD(T)": 0.467}, {"member": "F", "r²SCAN": 0.483, "LDA": 0.482, "PBE0": 0.483, "ωB97M-V": 0.483, "Hartree–Fock": 0.484, "MP2": 0.483, "CCSD(T)": 0.483}, {"member": "Ne", "r²SCAN": 0.498, "LDA": 0.497, "PBE0": 0.498, "ωB97M-V": 0.498, "Hartree–Fock": 0.499, "MP2": 0.498, "CCSD(T)": 0.498}, {"member": "Na", "r²SCAN": 0.511, "LDA": 0.509, "PBE0": 0.51, "ωB97M-V": 0.511, "Hartree–Fock": 0.511, "MP2": 0.511, "CCSD(T)": 0.511}, {"member": "Mg", "r²SCAN": 0.523, "LDA": 0.522, "PBE0": 0.523, "ωB97M-V": 0.523, "Hartree–Fock": 0.524, "MP2": 0.523, "CCSD(T)": 0.523}, {"member": "Al", "r²SCAN": 0.536, "LDA": 0.535, "PBE0": 0.536, "ωB97M-V": 0.536, "Hartree–Fock": 0.537, "MP2": 0.536, "CCSD(T)": 0.536}, {"member": "Si", "r²SCAN": 0.549, "LDA": 0.547, "PBE0": 0.549, "ωB97M-V": 0.549, "Hartree–Fock": 0.55, "MP2": 0.549, "CCSD(T)": 0.549}, {"member": "P", "r²SCAN": 0.561, "LDA": 0.559, "PBE0": 0.56, "ωB97M-V": 0.561, "Hartree–Fock": 0.562, "MP2": 0.561, "CCSD(T)": 0.561}, {"member": "S", "r²SCAN": 0.572, "LDA": 0.57, "PBE0": 0.572, "ωB97M-V": 0.572, "Hartree–Fock": 0.573, "MP2": 0.572, "CCSD(T)": 0.572}, {"member": "Cl", "r²SCAN": 0.582, "LDA": 0.581, "PBE0": 0.582, "ωB97M-V": 0.582, "Hartree–Fock": 0.584, "MP2": 0.583, "CCSD(T)": 0.583}, {"member": "Ar", "r²SCAN": 0.592, "LDA": 0.59, "PBE0": 0.592, "ωB97M-V": 0.592, "Hartree–Fock": 0.594, "MP2": 0.593, "CCSD(T)": 0.593}, {"member": "K", "r²SCAN": 0.598, "LDA": 0.597, "PBE0": 0.598, "ωB97M-V": 0.599, "Hartree–Fock": 0.6, "MP2": 0.599, "CCSD(T)": 0.599}, {"member": "Ca", "r²SCAN": 0.603, "LDA": 0.601, "PBE0": 0.602, "ωB97M-V": 0.603, "Hartree–Fock": 0.604, "MP2": 0.603, "CCSD(T)": 0.603}, {"member": "Sc", "r²SCAN": 0.605, "LDA": 0.603, "PBE0": 0.605, "ωB97M-V": 0.605, "Hartree–Fock": 0.606, "MP2": 0.605, "CCSD(T)": 0.606}, {"member": "Ti", "r²SCAN": 0.607, "LDA": 0.605, "PBE0": 0.606, "ωB97M-V": 0.607, "Hartree–Fock": 0.608, "MP2": 0.607, "CCSD(T)": 0.607}, {"member": "Cr", "r²SCAN": 0.61, "LDA": 0.609, "PBE0": 0.61, "ωB97M-V": 0.61, "Hartree–Fock": 0.611, "MP2": 0.61, "CCSD(T)": 0.61}, {"member": "Mn", "r²SCAN": 0.612, "LDA": 0.61, "PBE0": 0.612, "ωB97M-V": 0.612, "Hartree–Fock": 0.613}, {"member": "Fe", "r²SCAN": 0.613, "LDA": 0.612, "PBE0": 0.613, "ωB97M-V": 0.614, "Hartree–Fock": 0.615}, {"member": "Co", "r²SCAN": 0.616, "LDA": 0.615, "PBE0": 0.616, "ωB97M-V": 0.616, "Hartree–Fock": 0.617}, {"member": "Ni", "r²SCAN": 0.619, "LDA": 0.618, "PBE0": 0.619, "ωB97M-V": 0.62, "Hartree–Fock": 0.62}, {"member": "Cu", "r²SCAN": 0.625, "LDA": 0.624, "PBE0": 0.625, "ωB97M-V": 0.625, "Hartree–Fock": 0.625}, {"member": "Zn", "r²SCAN": 0.631, "LDA": 0.63, "PBE0": 0.631, "ωB97M-V": 0.631, "Hartree–Fock": 0.632}, {"member": "Ga", "r²SCAN": 0.639, "LDA": 0.637, "PBE0": 0.638, "ωB97M-V": 0.639, "Hartree–Fock": 0.639}, {"member": "Ge", "r²SCAN": 0.647, "LDA": 0.646, "PBE0": 0.647, "ωB97M-V": 0.647, "Hartree–Fock": 0.648}, {"member": "As", "r²SCAN": 0.655, "LDA": 0.654, "PBE0": 0.655, "ωB97M-V": 0.656, "Hartree–Fock": 0.657}, {"member": "Se", "r²SCAN": 0.664, "LDA": 0.662, "PBE0": 0.664, "ωB97M-V": 0.664, "Hartree–Fock": 0.665}, {"member": "Br", "r²SCAN": 0.672, "LDA": 0.671, "PBE0": 0.672, "ωB97M-V": 0.672, "Hartree–Fock": 0.674, "MP2": 0.673, "CCSD(T)": 0.673}, {"member": "Kr", "r²SCAN": 0.681, "LDA": 0.679, "PBE0": 0.68, "ωB97M-V": 0.681, "Hartree–Fock": 0.682, "MP2": 0.681, "CCSD(T)": 0.682}, {"member": "Rb", "r²SCAN": 0.687, "LDA": 0.686, "PBE0": 0.687, "ωB97M-V": 0.687, "Hartree–Fock": 0.689, "MP2": 0.688, "CCSD(T)": 0.688}, {"member": "Sr", "r²SCAN": 0.692, "LDA": 0.691, "PBE0": 0.692, "ωB97M-V": 0.692, "Hartree–Fock": 0.694, "MP2": 0.693, "CCSD(T)": 0.693}, {"member": "Y", "r²SCAN": 0.696, "LDA": 0.694, "PBE0": 0.696, "ωB97M-V": 0.696, "Hartree–Fock": 0.697, "MP2": 0.696, "CCSD(T)": 0.696}, {"member": "Zr", "r²SCAN": 0.698, "LDA": 0.697, "PBE0": 0.698, "ωB97M-V": 0.699, "Hartree–Fock": 0.7, "MP2": 0.699, "CCSD(T)": 0.699}, {"member": "Nb", "r²SCAN": 0.701, "LDA": 0.699, "PBE0": 0.7, "ωB97M-V": 0.701, "Hartree–Fock": 0.702}, {"member": "Mo", "r²SCAN": 0.702, "LDA": 0.7, "PBE0": 0.702, "ωB97M-V": 0.702, "Hartree–Fock": 0.704, "MP2": 0.702, "CCSD(T)": 0.703}, {"member": "Tc", "r²SCAN": 0.703, "LDA": 0.702, "PBE0": 0.703, "ωB97M-V": 0.704, "Hartree–Fock": 0.705}, {"member": "Ru", "r²SCAN": 0.705, "LDA": 0.704, "PBE0": 0.705, "ωB97M-V": 0.705, "Hartree–Fock": 0.707}, {"member": "Pd", "r²SCAN": 0.712, "LDA": 0.71, "PBE0": 0.712, "ωB97M-V": 0.712, "Hartree–Fock": 0.714, "MP2": 0.712, "CCSD(T)": 0.712}, {"member": "Ag", "r²SCAN": 0.716, "LDA": 0.715, "PBE0": 0.716, "ωB97M-V": 0.717, "Hartree–Fock": 0.718}, {"member": "Cd", "r²SCAN": 0.721, "LDA": 0.719, "PBE0": 0.72, "ωB97M-V": 0.721, "Hartree–Fock": 0.723}, {"member": "In", "r²SCAN": 0.724, "LDA": 0.723, "PBE0": 0.724, "ωB97M-V": 0.725, "Hartree–Fock": 0.727}, {"member": "Sn", "r²SCAN": 0.728, "LDA": 0.726, "PBE0": 0.728, "ωB97M-V": 0.729, "Hartree–Fock": 0.731}, {"member": "Sb", "r²SCAN": 0.732, "LDA": 0.73, "PBE0": 0.732, "ωB97M-V": 0.733, "Hartree–Fock": 0.735}, {"member": "Te", "r²SCAN": 0.736, "LDA": 0.734, "PBE0": 0.736, "ωB97M-V": 0.736, "Hartree–Fock": 0.739}, {"member": "I", "r²SCAN": 0.739, "LDA": 0.737, "PBE0": 0.739, "ωB97M-V": 0.74, "Hartree–Fock": 0.743}, {"member": "Xe", "r²SCAN": 0.743, "LDA": 0.74, "PBE0": 0.742, "ωB97M-V": 0.743, "Hartree–Fock": 0.747}, {"member": "Cs", "r²SCAN": 0.743, "LDA": 0.741, "PBE0": 0.743, "ωB97M-V": 0.744, "Hartree–Fock": 0.748, "MP2": 0.745, "CCSD(T)": 0.746}, {"member": "Ba", "r²SCAN": 0.742, "LDA": 0.739, "PBE0": 0.742, "ωB97M-V": 0.743, "Hartree–Fock": 0.747, "MP2": 0.744, "CCSD(T)": 0.745}, {"member": "La", "r²SCAN": 0.739, "LDA": 0.737, "PBE0": 0.739, "ωB97M-V": 0.74, "Hartree–Fock": 0.744, "MP2": 0.741, "CCSD(T)": 0.742}, {"member": "Lu", "r²SCAN": 0.731, "LDA": 0.73, "PBE0": 0.731, "ωB97M-V": 0.731, "Hartree–Fock": 0.732}, {"member": "Hf", "r²SCAN": 0.734, "LDA": 0.733, "PBE0": 0.734, "ωB97M-V": 0.735, "Hartree–Fock": 0.735}, {"member": "Ta", "r²SCAN": 0.737, "LDA": 0.736, "PBE0": 0.737, "ωB97M-V": 0.738, "Hartree–Fock": 0.739}, {"member": "W", "r²SCAN": 0.741, "LDA": 0.739, "PBE0": 0.741, "ωB97M-V": 0.741, "Hartree–Fock": 0.742}, {"member": "Re", "r²SCAN": 0.744, "LDA": 0.743, "PBE0": 0.744, "ωB97M-V": 0.745, "Hartree–Fock": 0.746}, {"member": "Os", "r²SCAN": 0.748, "LDA": 0.746, "PBE0": 0.748, "ωB97M-V": 0.748, "Hartree–Fock": 0.749}, {"member": "Ir", "r²SCAN": 0.752, "LDA": 0.751, "PBE0": 0.752, "ωB97M-V": 0.752, "Hartree–Fock": 0.754}, {"member": "Pt", "r²SCAN": 0.757, "LDA": 0.756, "PBE0": 0.757, "ωB97M-V": 0.757, "Hartree–Fock": 0.759}, {"member": "Au", "r²SCAN": 0.763, "LDA": 0.761, "PBE0": 0.762, "ωB97M-V": 0.763, "Hartree–Fock": 0.764}, {"member": "Hg", "r²SCAN": 0.768, "LDA": 0.766, "PBE0": 0.768, "ωB97M-V": 0.768, "Hartree–Fock": 0.77}, {"member": "Tl", "r²SCAN": 0.773, "LDA": 0.771, "PBE0": 0.772, "ωB97M-V": 0.773, "Hartree–Fock": 0.775}, {"member": "Pb", "r²SCAN": 0.777, "LDA": 0.776, "PBE0": 0.777, "ωB97M-V": 0.778, "Hartree–Fock": 0.78}, {"member": "Bi", "r²SCAN": 0.782, "LDA": 0.78, "PBE0": 0.782, "ωB97M-V": 0.783, "Hartree–Fock": 0.785}], "agreement": {"margin": 0.005, "all methods but Hartree–Fock": {"on_each_member's_sign": {"agree": 67, "disagree": 0}, "on_each_pair's_order": {"agree": 2125, "disagree": 0, "too_close_to_tell": 86}}, "all methods": {"on_each_member's_sign": {"agree": 67, "disagree": 0}, "on_each_pair's_order": {"agree": 2121, "disagree": 0, "too_close_to_tell": 90}}, "LDA against r²SCAN": {"on_each_member's_sign": {"agree": 67, "disagree": 0}, "on_each_pair's_order": {"agree": 2127, "disagree": 0, "too_close_to_tell": 84}, "mean_difference": -0.00146, "mean_absolute_difference_as_percent_of_the_mean_size": 0.2, "mean_absolute_difference_in_changes_between_members_as_percent_of_their_mean_size": 0.5}, "PBE0 against r²SCAN": {"on_each_member's_sign": {"agree": 67, "disagree": 0}, "on_each_pair's_order": {"agree": 2129, "disagree": 0, "too_close_to_tell": 82}, "mean_difference": -0.000179, "mean_absolute_difference_as_percent_of_the_mean_size": 0.0, "mean_absolute_difference_in_changes_between_members_as_percent_of_their_mean_size": 0.2}, "ωB97M-V against r²SCAN": {"on_each_member's_sign": {"agree": 67, "disagree": 0}, "on_each_pair's_order": {"agree": 2128, "disagree": 0, "too_close_to_tell": 83}, "mean_difference": 0.000284, "mean_absolute_difference_as_percent_of_the_mean_size": 0.0, "mean_absolute_difference_in_changes_between_members_as_percent_of_their_mean_size": 0.3}, "MP2 against r²SCAN": {"on_each_member's_sign": {"agree": 33, "disagree": 0}, "on_each_pair's_order": {"agree": 515, "disagree": 0, "too_close_to_tell": 13}, "mean_difference": 0.000394, "mean_absolute_difference_as_percent_of_the_mean_size": 0.1, "mean_absolute_difference_in_changes_between_members_as_percent_of_their_mean_size": 0.4}, "CCSD(T) against r²SCAN": {"on_each_member's_sign": {"agree": 33, "disagree": 0}, "on_each_pair's_order": {"agree": 515, "disagree": 0, "too_close_to_tell": 13}, "mean_difference": 0.000576, "mean_absolute_difference_as_percent_of_the_mean_size": 0.1, "mean_absolute_difference_in_changes_between_members_as_percent_of_their_mean_size": 0.6}, "Hartree–Fock against r²SCAN": {"on_each_member's_sign": {"agree": 67, "disagree": 0}, "on_each_pair's_order": {"agree": 2124, "disagree": 0, "too_close_to_tell": 87}, "mean_difference": 0.00166, "mean_absolute_difference_as_percent_of_the_mean_size": 0.3, "mean_absolute_difference_in_changes_between_members_as_percent_of_their_mean_size": 0.9}}}]}